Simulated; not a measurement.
{"formula": "Cs2AgNbSe4", "space_group": "Fddd", "property": "lattice thermal conductivity", "of": {"temperature_K": 300}, "method": {"name": "the phonons' Boltzmann equation with three-phonon, four-phonon and isotope scattering, and wave-like tunnelling between branches, on forces from r²SCAN+rVV10", "program": "The DFT code, phono3py 4.13 and FourPhonon 1.3, with our own scripts for the force constants", "known_error": "In our test of r²SCAN near 300 K on 7 crystals with such strongly damped phonons, it was typically a factor of 1.4 from the measured value, and mostly too low."}, "notes": ["The conductivity is a mean over directions, for the perfect lattice as it is at 0 K, whether or not that survives to this temperature.", "The force constants were fitted to the forces in 86 randomly displaced supercells, with Born charges found by perturbation theory with r²SCAN.", "The strongest bonds set the cubic forces' share, which says little of a loosely held atom.", "The carriers' medians are weighted by the heat that each mode carries, and that of the free path needn't be the product of the other two. These medians follow whichever modes still carry the heat, so more scattering can raise them.", "The carriers' speed along a direction is only its part that way, and the figures that name no direction are of the mean.", "Branches are counted from the lowest at each wavevector.", "The phonons' mesh has 540 wavevectors, and a listed mode's share of the heat is that of all its equivalent wavevectors together. The modes nearest Γ also stand for the longer waves that the mesh misses, so their shares, and those of the lowest frequencies, depend on the mesh. The four-phonon rates are sampled at random, so the lifetime and share of a mode that is scattered mostly that way can be far off.", "Tunnelling between branches is in the conductivity, and is left out of the shares of the heat and of the medians.", "Wavevectors q are in the reciprocal axes of the conventional cell.", "The remaining notes are on the crystal's structure and ground state.", "r²SCAN+rVV10 puts Cu's and Ag's filled d levels too high, so such a compound's gap is typically 0.6 to 1.1 eV too narrow, and can close."], "caution": "Some of these results are doubtful; see the notes after them.", "values": {"conductivity_W_per_m_K": 0.48, "conductivity_by_axis_W_per_m_K": {"a": 0.76, "b": 0.38, "c": 0.3}, "isotopically_pure_conductivity_W_per_m_K": 0.48, "conductivity_in_100_nm_grains_W_per_m_K": 0.41, "conductivity_by_axis_within_one_100_nm_grain_W_per_m_K": {"a": 0.69, "b": 0.3, "c": 0.24}, "frequency_below_which_heat_is_carried_in_100_nm_grains_cm-1": {"50%": 24, "90%": 89}, "percent_of_heat_by_the_lowest_three_branches_in_100_nm_grains": 49, "lattice_thermal_diffusivity_mm2_per_s": 0.42, "isochoric_heat_capacity_MJ_per_m3_K": 1.15, "heat_carriers": {"median_free_path_nm": 9.2, "median_speed_km_per_s": 1.3, "median_lifetime_ps": 7.8, "percent_of_heat_capacity_that_carries_half_the_heat": 1.3}, "heat_carriers_along_the_best_direction": {"median_speed_km_per_s": 1.2, "median_lifetime_ps": 4.0, "percent_of_heat_capacity_that_carries_half_the_heat": 1.7}, "heat_carriers_along_the_worst_direction": {"median_speed_km_per_s": 0.74, "median_lifetime_ps": 17, "percent_of_heat_capacity_that_carries_half_the_heat": 0.15}, "frequency_below_which_heat_is_carried_cm-1": {"50%": 22, "90%": 88}, "percent_of_heat_by_frequency_cm-1": {"0 to 10": 9, "10 to 20": 33, "20 to 30": 24, "30 to 40": 7, "40 to 50": 5, "50 to 60": 4, "60 to 70": 2, "70 to 80": 4, "80 to 90": 5, "90 to 100": 2, "over 100": 5}, "percent_of_heat_by_branch": {"1": 24, "2": 16, "3": 16, "4": 6, "5": 6, "6": 2, "7 to 48": 29}, "modes_that_carry_the_most_heat": [{"branch": 3, "at": "q = (0, 1/5, 0)", "equivalent_wavevectors": 2, "frequency_cm-1": 10, "speed_km_per_s": 2.1, "lifetime_ps": 87, "percent_of_heat": 4.6}, {"branch": 3, "at": "q = (1/9, 0, 0)", "equivalent_wavevectors": 2, "frequency_cm-1": 21, "speed_km_per_s": 3.2, "lifetime_ps": 15, "percent_of_heat": 2.6}, {"branch": 3, "at": "q = (0, 0, 1/3)", "equivalent_wavevectors": 2, "frequency_cm-1": 10, "speed_km_per_s": 2.3, "lifetime_ps": 38, "percent_of_heat": 2.2}, {"branch": 1, "at": "q = (1/9, 0, 1/3)", "equivalent_wavevectors": 4, "frequency_cm-1": 11, "speed_km_per_s": 1.8, "lifetime_ps": 26, "percent_of_heat": 2.0}, {"branch": 2, "at": "q = (1/9, 1/5, 1/3)", "equivalent_wavevectors": 8, "frequency_cm-1": 13, "speed_km_per_s": 1.5, "lifetime_ps": 18, "percent_of_heat": 1.7}, {"branch": 3, "at": "q = (0, 1/5, 1/3)", "equivalent_wavevectors": 4, "frequency_cm-1": 13, "speed_km_per_s": 1.7, "lifetime_ps": 27, "percent_of_heat": 1.6}, {"branch": 4, "at": "q = (1/9, 1/5, 0)", "equivalent_wavevectors": 4, "frequency_cm-1": 23, "speed_km_per_s": 2.9, "lifetime_ps": 7.2, "percent_of_heat": 1.5}, {"branch": 1, "at": "q = (1/9, 0, 0)", "equivalent_wavevectors": 2, "frequency_cm-1": 6, "speed_km_per_s": 1.1, "lifetime_ps": 66, "percent_of_heat": 1.4}], "heat_capacity_weighted_anharmonic_linewidth_percent_of_frequency": 4.8, "cubic_forces_at_classical_thermal_displacements_percent_of_harmonic": 22, "four_phonon_percent_of_heat_carrying_phonons_scattering": 19, "tunnelling_percent_of_conductivity": 19}, "structure": {"origin_choice": 2, "cell": {"a": 6.097, "b": 14.423, "c": 25.071}, "sites": [["Cs", "16g", 0.125, 0.125, 0.4442], ["Ag", "8a", 0.125, 0.125, 0.125], ["Nb", "8b", 0.125, 0.125, 0.625], ["Se", "32h", 0.0965, 0.2761, 0.9316]], "relaxed_in": "r²SCAN+rVV10", "starting_structure": "a measured one from the Crystallography Open Database"}, "ground_state": {"method": "r²SCAN+rVV10", "program": "dft", "energy_above_hull_meV_per_atom": 0, "magnetic_order": "none"}, "notes_on_the_results": {"notes": ["The conductivity would be 24% higher without four-phonon scattering, and unchanged in the relaxation-time approximation.", "Our own correction for the longest sound waves, which phono3py's mesh samples poorly, gives 9% of the conductivity.", "The grains' walls are taken to scatter every phonon. The conductivity in grains includes 0.09 W/(m K) of tunnelling, which was calculated again with the walls' scattering added to the modes' widths. The values by axis within one grain include tunnelling.", "Tunnelling isn't calculated again for the mean values without four-phonon scattering and with one isotope of each element, but is held at 0.09 W/(m K).", "By the fitted force constants, the lowest optical mode at Γ is 17 cm⁻¹, moving the atoms mostly along a, with 49% of its kinetic energy on Cs and 36% on Se; and the lowest mode of the waves that double the cell, at the zone-boundary point q = (0, 0, 1), is 7 cm⁻¹, with 41% of its kinetic energy on Se, 33% on Cs, 14% on Ag and 12% on Nb. Under 40 cm⁻¹ the fit can be off by tens of cm⁻¹, and can hide a weak instability. A mode can be low because its atoms are heavy, so these shares needn't show which atom is held most loosely.", "At 300 K its phonons are strongly damped. Heat then also shifts their frequencies, which is left out, and can change the value by a third or more.", "In its harmonic spectrum, by frozen waves, a mode at Γ or on the zone's boundary is too soft, beside the calculation's noise, to be sure of its frequency or that it's real."]}, "run_times": {"this_property": ["Drawing of randomly displaced supercells: 1 s on 4 vCPUs (Intel Xeon).", "r²SCAN+rVV10 single point, 90 runs: from 15 s (64 atoms, 3 k-points) to 89 s (80 atoms, 12 k-points) on 16 vCPUs (AMD EPYC), summing to 46 min.", "r²SCAN DFPT permittivity and Born charges with their ground state (16 atoms, 45 k-points, further k-points of its own for the field's response): 23 s on 16 vCPUs (AMD EPYC).", "phono3py and FourPhonon, phonon Boltzmann transport with three-phonon scattering and randomly sampled four-phonon processes, after a fit of force constants to given forces (16 atoms, 540 three-phonon q-points): 4.7 min on 16 vCPUs (AMD EPYC).", "Together these used 14 vCPU-hours."]}}